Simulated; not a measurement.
{"formula": "Rb2GeO3", "space_group": "P2_1/c", "property": "band gap", "method": {"name": "HSE06, without phonons or spin–orbit coupling, but for the values that name the coupling", "program": "dft", "known_error": "In our tests on crystals other than halides to which it gave 4 to 6 eV, HSE06 missed 14 measured band gaps by 0.4 eV on average, nearly always too narrow, and 28 edges of absorption by as much, either way."}, "notes": ["Coordinates of k are in the reciprocal axes of the conventional cell."], "values": {"band_gap_eV": 4.8, "gap_type": "indirect, but nearly direct", "valence_top_at": "zone-boundary point k = (0.5, 0, 0)", "conduction_bottom_at": "Γ", "least_direct_gap_eV": 4.81, "least_direct_gap_at": "Γ", "band_gap_with_spin_orbit_eV": 4.8}, "structure": {"cell": {"a": 6.669, "b": 13.523, "c": 16.736, "beta": 107.34}, "sites": [["Rb", "4e", 0.0206, 0.1166, 0.4178], ["Rb", "4e", 0.1103, 0.1164, 0.8592], ["Rb", "4e", 0.1119, 0.6991, 0.3014], ["Rb", "4e", 0.2719, 0.5866, 0.5282], ["Rb", "4e", 0.3456, 0.5052, 0.7787], ["Rb", "4e", 0.4238, 0.6435, 0.9968], ["Ge", "4e", 0.1686, 0.1171, 0.6342], ["Ge", "4e", 0.2693, 0.1522, 0.0997], ["Ge", "4e", 0.4677, 0.2468, 0.2853], ["O", "4e", 0.0687, 0.582, 0.8533], ["O", "4e", 0.0987, 0.0615, 0.1133], ["O", "4e", 0.116, 0.235, 0.5801], ["O", "4e", 0.2747, 0.7289, 0.6588], ["O", "4e", 0.2875, 0.0395, 0.5798], ["O", "4e", 0.3032, 0.1943, 0.3361], ["O", "4e", 0.3451, 0.1395, 0.7379], ["O", "4e", 0.3904, 0.1329, 0.0237], ["O", "4e", 0.4748, 0.1714, 0.197]], "relaxed_in": "r²SCAN", "starting_structure": "a measured one from the Crystallography Open Database"}, "ground_state": {"method": "r²SCAN", "program": "dft", "energy_above_hull_meV_per_atom": 0, "band_gap_eV": 3.77, "magnetic_order": "none"}, "notes_on_the_results": {"notes": ["Spin–orbit coupling doesn't change the gap in r²SCAN on this structure, and so is taken not to change HSE06's."]}, "run_times": {"this_property": ["HSE06 single point with band energies (72 atoms, 4 k-points, bands at 7 k-points): 67 s on 32 vCPUs (AMD EPYC).", "r²SCAN+SOC single point with band energies (72 atoms, 8 k-points, with a search for the band edges over many further k-points): 3.1 min on 16 vCPUs (Intel Xeon).", "Together these used 85 vCPU-minutes.", "Of these, the runs added for a study of the band edges with spin–orbit coupling (methods run: r²SCAN+SOC) used 50 vCPU-minutes.", "A calculation may also rest on runs that weren't added for it."]}}